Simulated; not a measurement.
{"series": "Films of ScCu (space group Pm-3m) with diffuse faces", "what_changes": "the face and the current's direction", "about": "These values are gathered from the members' own records, and the series may have further members that aren't given here. A pair of members is compared in the methods that have both. The methods disagree on it if two put it in opposite orders, each by more than any stated margin, and it's otherwise too close to tell if one is within that margin. Signs are counted likewise. A percentage is null where the mean size is within the margin. Agreement between methods doesn't show that they're right.", "quantities": [{"quantity": "the resistivity at 10 nm and 295 K, in µΩ cm", "methods_and_checks": ["Plane-wave PAW DFT, on perfect crystals, each at its functional's own 0 K lattice. Each film or square line is a flawless single crystal at 295 K, with the bulk's bands, and with walls that are assumed to scatter every electron diffusely. Grain boundaries, liners, surface states and confinement are left out, so the narrowest widths only show that model's limit. It's solved in the relaxation-time approximation, in which each state takes the transport time of the nearest patch of the Fermi surface in the bulk's full Boltzmann solution for scattering by phonons. A mean is over 192 evenly spread orientations, as for long grains in series. This model passed its lab check on elemental metals' films. With diffuse faces the main method differed from 16 measured rises in resistivity of thin single-crystal films, of 6 elemental metals and nearly all from one laboratory, by 39% on average (12 too low), where our limit for passing is 50%, and gave about half of the one magnet's. It differed from 12 less certain values by a factor of 1.5 on average. An earlier study of this model missed a stricter limit on more films. Lines are unchecked. No compound has a firm check. The indices count a conventional cell whose a, b and c are 3.24, 3.24 and 3.24 Å."], "members": [{"member": "(001), with the current along [100]", "r²SCAN": 25.2, "PBEsol": 23.8, "RPBE": 21.9}, {"member": "(001), with the current at right angles to [100]", "r²SCAN": 25.2, "PBEsol": 23.8, "RPBE": 21.9}, {"member": "(110), with the current along [001]", "r²SCAN": 25.4, "PBEsol": 24.1, "RPBE": 22.1}, {"member": "(110), with the current at right angles to [001]", "r²SCAN": 28.7, "PBEsol": 27.4, "RPBE": 26.1}, {"member": "(111), with the current along [10-1]", "r²SCAN": 27.7, "PBEsol": 26.4, "RPBE": 25.0}, {"member": "(111), with the current at right angles to [10-1]", "r²SCAN": 27.7, "PBEsol": 26.4, "RPBE": 25.0}], "agreement": {"margin": 0.3, "all methods": {"on_each_member's_sign": {"agree": 6, "disagree": 0}, "on_each_pair's_order": {"agree": 11, "disagree": 0, "too_close_to_tell": 4}}, "PBEsol against r²SCAN": {"on_each_member's_sign": {"agree": 6, "disagree": 0}, "on_each_pair's_order": {"agree": 11, "disagree": 0, "too_close_to_tell": 4}, "mean_difference": -1.33, "mean_absolute_difference_as_percent_of_the_mean_size": 5.0, "mean_absolute_difference_in_changes_between_members_as_percent_of_their_mean_size": 2.9}, "RPBE against r²SCAN": {"on_each_member's_sign": {"agree": 6, "disagree": 0}, "on_each_pair's_order": {"agree": 11, "disagree": 0, "too_close_to_tell": 4}, "mean_difference": -2.98, "mean_absolute_difference_as_percent_of_the_mean_size": 11.2, "mean_absolute_difference_in_changes_between_members_as_percent_of_their_mean_size": 21.6}}}]}